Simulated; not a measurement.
{"layers_of": "CH3O", "formula": "CH3O", "series": "Only the coverage changes.", "face": "D0₂₃-ZrAl₃(110)", "about": "Part of a network of reactions for the thermal atomic layer deposition of ZrAl3 on itself. The slab was cut from the crystal at rev-vdW-DF2's lattice (a = 4.007, c = 17.296 Å), and is 8.6 Å thick, with its lowest 57% of atoms held and Al outermost. In rev-vdW-DF2 it had the lowest surface energy of 26 endings of 5 low-index faces that aren't polar, each in its smallest cell, at chemical potentials midway between those of the film's equilibria with its two neighbouring solids. In rev-vdW-DF2's tests of this slab with Cl, CO and an adatom, a finer k-mesh than the energies' moved an energy of adsorption by up to 0.03 eV (1.9%), a wider cell (where the site was the same) by 0.01 eV (0.7%), and more held layers by 0.05 eV (3.6%), where the percentages are of those energies' mean size. The film is taken to be this form of the crystal, though it may grow in another, or be amorphous.", "method": "Plane-wave PAW DFT in our DFT code. rev-vdW-DF2 made the structures and vibrations, from starts that learned potentials proposed, and r²SCAN+rVV10, optB88-vdW and RPBE are single points on those structures. optB88-vdW is close kin to rev-vdW-DF2, so their agreement shows little. RPBE has no dispersion, so it binds large fragments too weakly, to the slab and to each other. A star marks what is adsorbed. Energies are electronic, with no zero-point energy unless they say so. PET-MAD ran with D3 dispersion. The slab is Al66Zr18, with its lowest 48 atoms held, in a cell of 1.47 nm² by 27.5 Å, with a dipole correction. Its k-mesh is 2×2 shifted for structures and 3×3 shifted for energies, which are extrapolated from a Gaussian smearing of 0.2 eV. Each energy had a search for lower electronic states. rev-vdW-DF2's also tested for a magnet, and the other methods have spin only where it found one. Each layer is the lowest that was found with every copy whole and touching the slab, and with no atom of the slab over about 1.8 Å from its site. It has to repeat with the cell, so an order that doesn't fit is missed. Copies may not come within bonding distance, of about 1.25 single bonds, except by metal, Si or B atoms, or as bare P. Nothing here tests a layer against breaking up, or against a compound of the film.", "known_errors": ["Against 9 binding energies of H, O and small molecules on Ru, Rh and Ir, derived from measurements, the mean absolute error was 0.33 eV (29% of the mean size) in rev-vdW-DF2, 0.49 (43%) in r²SCAN+rVV10, 0.33 (29%) in optB88-vdW and 0.29 (25%) in RPBE. In rev-vdW-DF2, all of them were too strong. RPBE's error is mostly that of NH₃ and two alkanes, which it binds too weakly or not at all. In rev-vdW-DF2, 7 differences between them of over 0.2 eV (0.61 on average) were 25% off, and 100% had the right sign. So rev-vdW-DF2 missed our pass mark (0.2 eV and 25%, with differences under 50% off and 85% right in sign). Trends between faces are barely tested. No measured case had a halogen, a precursor or a large ligand, or was on Mo or a compound.", "Against the 7 densest layers seen in vacuum on Ru and Rh, the mean absolute error was 0.10 of a layer (17% of the mean size) in rev-vdW-DF2, 0.14 (23%) in r²SCAN+rVV10, 0.10 (17%) in optB88-vdW and 0.08 (14%) in RPBE. Ours end where one more molecule binds by under 30 kT, partly at assumed temperatures, and Cl's and Br's were 56% and 31% too dense in rev-vdW-DF2, though slow sticking may limit the measured ones. Against 2 measured falls of binding with coverage on Ru, the mean absolute error was 0.18 eV (41% of the mean size) in rev-vdW-DF2, 0.15 (34%) in r²SCAN+rVV10, 0.18 (40%) in optB88-vdW and 0.07 (16%) in RPBE. So rev-vdW-DF2 met our pass mark (20% in the layers, and 0.2 eV and 50% in the falls). No measured case was of a large ligand, or on Mo or a compound.", "For 42 random fragments and faces, a search twice as long from another seed differed by 0.010 eV a copy on average over 216 counts (4% of their mean change with coverage), and 0.24 at worst, where no atom of the slab had moved by over 0.8 Å. Where one had, it was 0.037 eV a copy on average over 69 counts (11% of their mean change with coverage), and 0.23 at worst.", "In 54 random cases with no spin in the narrower cells, VASP's r²SCAN+rVV10 gave the changes in a copy's mean energy with coverage within 0.011 eV of this program's on average (2.4% of their mean size), and 0.05 eV at worst."], "search": "At each count the learned potential PET-MAD began 64 to 128 relaxations, of ordered and random arrangements and of changes to the lowest. Another learned potential also ranked the lowest, with short anneals. DFT relaxed up to 4 of each count, and a lower one may exist.", "reaction": "CH4(g) + H2O(g) → CH3O* + 1.5 H2(g)", "how_to_read": "A further copy's energy is the mean for those added since the row before. Structures have z from the clean slab's highest atom, and leave out H. Distances between copies leave out H. Only the last listed copy vibrates, with everything else still, and it needn't be a typical one.", "clean_face_in_rev-vdW-DF2": {"sides_Å": [[12.13, 0.0], [-0.21, 12.12]], "repeats_of_its_smallest_cell": 3, "work_function_eV": 4.21, "highest_atoms_Å": "Zr 9.42 6.63 -1.50; Zr 5.44 2.59 -1.50; Zr 1.26 10.68 -1.50; Zr 10.65 1.44 -1.50; Zr 6.47 9.53 -1.50; Zr 2.50 5.49 -1.50; Al 0.51 3.47 -1.13; Al 8.45 11.56 -1.13; Al 4.48 7.51 -1.12; Al 7.44 4.61 -1.13; Al 3.46 0.57 -1.13; Al 11.41 8.65 -1.13; Al 4.97 5.06 0.00; Al 1.00 1.02 0.00; Al 8.94 9.10 0.00; Al 6.94 7.06 0.00; Al 2.97 3.02 0.00; Al 10.91 11.10 0.00; Al 12.02 6.06 -0.31; Al 8.05 2.02 -0.31; Al 3.87 10.10 -0.31; Al 10.03 4.04 -0.31; Al 5.85 12.12 -0.31; Al 1.88 8.08 -0.31"}, "layers": [{"copies": 1, "per_nm²": 0.7, "each_further_copy_eV": {"rev-vdW-DF2": -0.66, "r²SCAN+rVV10": -0.65, "optB88-vdW": -0.77, "RPBE": -0.01, "range": "0.76 eV, 145% of their mean size (0.12 eV without RPBE)", "signs": "too near zero to tell"}, "in_rev-vdW-DF2": {"copies_by_their_bonds": {"O to 2 Al": 1}, "bonds_to_the_slab_Å": {"O–Al": "1.91"}, "mean_bader_charge_e": -0.96, "work_function_eV": 3.9, "largest_move_of_a_slab_atom_Å": 0.16, "the_last_copy's_wavenumbers_cm-1": "74 94 140 209 316 379 959 1128 1148 1416 1435 1438 2914 2994 3022", "structure_Å": "C 10.59 9.46 2.38; O 9.97 10.07 1.22"}}, {"copies": 4, "per_nm²": 2.7, "each_further_copy_eV": {"rev-vdW-DF2": -0.57, "r²SCAN+rVV10": -0.55, "optB88-vdW": -0.7, "RPBE": 0.13, "range": "0.83 eV, 170% of their mean size (0.15 eV without RPBE)", "signs": "differ, but only by RPBE's"}, "mean_of_all_copies_eV": {"rev-vdW-DF2": -0.59, "r²SCAN+rVV10": -0.58, "optB88-vdW": -0.71, "RPBE": 0.09}, "in_rev-vdW-DF2": {"copies_by_their_bonds": {"O to 2 Al": 3, "O to 2 Al and 1 Zr": 1}, "bonds_to_the_slab_Å": {"O–Al": "1.89 to 1.94", "O–Zr": "2.59"}, "to_the_nearest_other_copy_Å": "3.04 to 5.59", "mean_bader_charge_e": -0.97, "work_function_eV": 3.13, "largest_move_of_a_slab_atom_Å": 0.21, "the_last_copy_is_bonded": "O to 2 Al and 1 Zr", "the_last_copy's_wavenumbers_cm-1": "118 122 179 199 312 379 943 1121 1138 1401 1423 1430 2917 2996 3019", "structure_Å": "C 2.70 1.32 2.38; O 2.04 1.96 1.27; C 10.69 9.47 2.42; O 10.01 10.06 1.28; C 6.60 5.32 2.42; O 6.01 5.99 1.28; C 6.78 9.23 2.12; O 7.31 8.70 0.88"}}, {"copies": 6, "per_nm²": 4.1, "each_further_copy_eV": {"rev-vdW-DF2": -0.26, "r²SCAN+rVV10": -0.22, "optB88-vdW": -0.42, "RPBE": 0.52, "range": "0.94 eV, 265% of their mean size (0.20 eV without RPBE)", "signs": "differ, but only by RPBE's"}, "mean_of_all_copies_eV": {"rev-vdW-DF2": -0.48, "r²SCAN+rVV10": -0.46, "optB88-vdW": -0.62, "RPBE": 0.24}, "in_rev-vdW-DF2": {"copies_by_their_bonds": {"O to 2 Al": 4, "O to 2 Al and 1 Zr": 2}, "bonds_to_the_slab_Å": {"O–Al": "1.90 to 1.94", "O–Zr": "2.64"}, "to_the_nearest_other_copy_Å": "3.04 to 4.21", "mean_bader_charge_e": -0.98, "work_function_eV": 2.67, "largest_move_of_a_slab_atom_Å": 0.31, "the_last_copy_is_bonded": "O to 2 Al and 1 Zr", "the_last_copy's_wavenumbers_cm-1": "110 124 176 191 308 380 947 1120 1138 1399 1422 1430 2909 2987 3009", "structure_Å": "C 2.77 1.36 2.41; O 2.08 1.98 1.30; C 10.67 9.38 2.44; O 10.04 9.99 1.29; C 6.63 5.29 2.41; O 6.00 5.97 1.30; C 1.62 6.35 2.04; O 1.27 6.70 0.68; C 6.81 9.21 2.15; O 7.33 8.68 0.91; C 10.98 1.12 2.15; O 11.52 0.60 0.91"}}, {"copies": 8, "per_nm²": 5.4, "each_further_copy_eV": {"rev-vdW-DF2": -0.12, "r²SCAN+rVV10": -0.05, "optB88-vdW": -0.27, "RPBE": 0.64, "range": "0.91 eV, 337% of their mean size (0.22 eV without RPBE)", "signs": "differ, but only by RPBE's"}, "mean_of_all_copies_eV": {"rev-vdW-DF2": -0.39, "r²SCAN+rVV10": -0.36, "optB88-vdW": -0.53, "RPBE": 0.34}, "in_rev-vdW-DF2": {"copies_by_their_bonds": {"O to 2 Al": 7, "O to 2 Al and 1 Zr": 1}, "bonds_to_the_slab_Å": {"O–Al": "1.90 to 1.98", "O–Zr": "2.58"}, "to_the_nearest_other_copy_Å": "2.93 to 3.80", "mean_bader_charge_e": -0.97, "work_function_eV": 2.55, "largest_move_of_a_slab_atom_Å": 0.27, "the_last_copy_is_bonded": "O to 2 Al", "the_last_copy's_wavenumbers_cm-1": "100 127 181 202 316 370 960 1125 1145 1399 1434 1441 2876 2970 3005", "structure_Å": "C 2.66 1.41 2.38; O 1.99 2.02 1.26; C 10.68 9.49 2.41; O 10.00 10.07 1.28; C 6.75 9.19 2.11; O 7.30 8.70 0.87; C 1.74 6.26 2.02; O 1.28 6.72 0.72; C 6.55 5.33 2.40; O 5.98 6.01 1.25; C 2.53 9.73 2.39; O 3.07 9.10 1.21; C 9.49 2.19 2.32; O 8.97 2.88 1.17; C 10.44 5.55 2.38; O 11.05 4.94 1.24"}}, {"copies": 12, "per_nm²": 8.2, "mean_of_all_copies_eV": {"rev-vdW-DF2": -0.3, "r²SCAN+rVV10": -0.26, "optB88-vdW": -0.46, "RPBE": 0.51}, "in_rev-vdW-DF2": {"copies_by_their_bonds": {"O to 2 Al": 11, "O to 2 Al and 1 Zr": 1}, "bonds_to_the_slab_Å": {"O–Al": "1.88 to 1.99", "O–Zr": "2.54"}, "to_the_nearest_other_copy_Å": "2.77 to 2.93", "mean_bader_charge_e": -0.95, "work_function_eV": 2.15, "largest_move_of_a_slab_atom_Å": 1.34, "the_last_copy_is_bonded": "O to 2 Al", "the_last_copy's_wavenumbers_cm-1": "138 208 223 264 287 473 979 1133 1157 1420 1442 1461 2924 2997 3054", "structure_Å": "C 9.41 7.17 2.03; O 8.65 7.48 0.85; C 3.97 7.11 3.19; O 3.39 6.50 2.03; C 3.93 3.49 3.06; O 4.11 3.78 1.67; C 6.42 1.60 2.26; O 7.10 1.00 1.14; C 9.63 2.63 2.42; O 9.04 3.19 1.24; C 5.34 10.50 2.30; O 4.80 11.09 1.11; C 9.04 10.73 2.39; O 9.79 10.13 1.31; C 0.42 6.58 2.84; O 0.65 6.91 1.47; C 1.02 3.04 2.16; O 1.82 2.19 1.31; C 1.96 9.76 2.06; O 2.72 9.06 1.06; C -0.03 12.06 2.99; O -0.29 12.19 1.60; C 6.75 5.48 2.37; O 6.02 6.06 1.27"}}, {"copies": 16, "per_nm²": 10.9, "mean_of_all_copies_eV": {"rev-vdW-DF2": -0.17, "r²SCAN+rVV10": -0.15, "optB88-vdW": -0.34, "RPBE": 0.74}, "in_rev-vdW-DF2": {"copies_by_their_bonds": {"O to 2 Al": 9, "O to 1 Al": 4, "O to 2 Al and 1 Zr": 3}, "bonds_to_the_slab_Å": {"O–Al": "1.76 to 2.03", "O–Zr": "2.47 to 2.55"}, "to_the_nearest_other_copy_Å": "2.65 to 2.82", "mean_bader_charge_e": -0.92, "work_function_eV": 2.75, "largest_move_of_a_slab_atom_Å": 1.43, "the_last_copy_is_bonded": "O to 2 Al", "the_last_copy's_wavenumbers_cm-1": "159 214 284 305 319 462 973 1117 1159 1408 1452 1461 2978 3044 3075", "structure_Å": "C 2.75 5.14 1.91; O 3.43 4.60 0.76; C 2.16 2.30 2.69; O 1.79 2.21 1.29; C 8.11 0.31 2.20; O 7.23 0.94 1.27; C 8.78 6.57 1.92; O 8.59 7.37 0.73; C 5.24 10.43 2.07; O 5.11 10.90 0.69; C 1.25 11.30 1.86; O 0.45 11.70 0.73; C 2.90 8.67 2.77; O 2.93 8.86 1.35; C 11.43 4.65 2.54; O 11.12 4.95 1.17; C 11.49 1.30 3.83; O 11.47 1.39 2.44; C 7.55 9.32 3.88; O 7.77 9.14 2.52; C 10.27 10.33 2.70; O 9.96 10.16 1.30; C -0.16 7.87 2.14; O 0.68 7.18 1.21; C 5.82 4.24 3.78; O 5.44 3.75 2.53; C 5.37 6.83 2.10; O 6.02 6.01 1.10; C 4.95 0.99 3.57; O 4.53 0.85 2.25; C 8.63 3.19 2.57; O 8.89 3.13 1.15"}}, {"copies": 17, "per_nm²": 11.6, "mean_of_all_copies_eV": {"rev-vdW-DF2": -0.06, "r²SCAN+rVV10": -0.05, "optB88-vdW": -0.24, "RPBE": 0.87}, "in_rev-vdW-DF2": {"copies_by_their_bonds": {"O to 2 Al": 8, "O to 1 Al": 5, "O to 2 Al and 1 Zr": 4}, "bonds_to_the_slab_Å": {"O–Al": "1.77 to 1.98", "O–Zr": "2.45 to 2.63"}, "to_the_nearest_other_copy_Å": "2.58 to 2.85", "mean_bader_charge_e": -0.91, "work_function_eV": 2.63, "largest_move_of_a_slab_atom_Å": 1.39, "the_last_copy_is_bonded": "O to 1 Al", "the_last_copy's_wavenumbers_cm-1": "165 189 221 236 284 403 1119 1146 1159 1442 1444 1453 2833 2863 2870", "structure_Å": "C 5.89 2.25 1.38; O 6.61 1.48 0.38; C 6.83 5.52 2.19; O 5.95 5.97 1.14; C 2.07 2.45 2.51; O 1.99 2.00 1.15; C 3.78 6.96 3.41; O 3.49 6.84 2.01; C 8.61 2.77 2.83; O 8.92 3.04 1.45; C 4.39 11.77 2.67; O 4.72 11.39 1.32; C 11.64 3.58 3.65; O 11.62 3.51 2.27; C 6.14 8.78 1.95; O 7.02 8.64 0.80; C 0.84 6.43 2.75; O 0.76 7.01 1.44; C 7.70 11.30 3.36; O 7.33 11.87 2.14; C 9.15 7.76 3.92; O 8.74 8.16 2.66; C 1.02 11.85 3.93; O 1.01 12.02 2.56; C 10.08 5.88 1.75; O 10.64 5.34 0.52; C 10.62 0.59 2.04; O 11.39 0.45 0.81; C 2.44 9.54 2.12; O 2.68 9.24 0.72; C 11.00 9.67 2.31; O 10.09 9.96 1.22; C 4.38 3.92 3.83; O 4.28 4.23 2.48"}}, {"copies": 18, "per_nm²": 12.2, "mean_of_all_copies_eV": {"rev-vdW-DF2": 0.03, "r²SCAN+rVV10": 0.04, "optB88-vdW": -0.15, "RPBE": 0.98}, "in_rev-vdW-DF2": {"copies_by_their_bonds": {"O to 2 Al": 8, "O to 1 Al": 6, "O to 2 Al and 1 Zr": 4}, "bonds_to_the_slab_Å": {"O–Al": "1.75 to 1.99", "O–Zr": "2.46 to 2.57"}, "to_the_nearest_other_copy_Å": "2.60 to 2.81", "mean_bader_charge_e": -0.91, "work_function_eV": 2.6, "largest_move_of_a_slab_atom_Å": 1.61, "the_last_copy_is_bonded": "O to 1 Al", "the_last_copy's_wavenumbers_cm-1": "101 116 137 211 253 411 1149 1150 1185 1441 1444 1450 2824 2853 2881", "structure_Å": "C 5.93 2.11 1.52; O 6.62 1.45 0.43; C 7.24 5.58 2.14; O 6.19 6.01 1.23; C 2.77 1.94 2.57; O 2.21 1.83 1.24; C 2.00 4.58 1.91; O 3.06 4.46 0.89; C 3.97 7.24 3.45; O 3.67 6.97 2.06; C 8.60 2.78 2.84; O 8.92 3.03 1.46; C 4.68 11.35 2.91; O 4.78 11.32 1.47; C 11.76 3.21 3.61; O 11.62 3.16 2.23; C 6.34 8.77 1.93; O 7.14 8.61 0.74; C 0.88 7.42 3.26; O 0.95 7.47 1.85; C 7.86 11.28 3.39; O 7.35 11.82 2.20; C 9.02 7.82 3.94; O 8.91 8.11 2.60; C 0.84 11.79 3.98; O 0.73 12.19 2.67; C 10.67 5.76 2.09; O 10.81 5.30 0.71; C 10.45 0.53 1.96; O 11.30 0.46 0.78; C 2.30 9.91 1.92; O 2.67 9.37 0.64; C 10.95 9.74 2.23; O 10.02 9.98 1.13; C 4.82 4.24 4.27; O 4.76 4.46 2.91"}}, {"copies": 19, "per_nm²": 12.9, "mean_of_all_copies_eV": {"rev-vdW-DF2": 0.13, "r²SCAN+rVV10": 0.14, "optB88-vdW": -0.04, "RPBE": 1.1}, "in_rev-vdW-DF2": {"copies_by_their_bonds": {"O to 2 Al": 11, "O to 1 Al": 4, "O to 2 Al and 1 Zr": 2, "C to 1 Zr; H to 1 Zr; O to 2 Al": 1, "C to 1 Zr; H to 1 Zr; O to 1 Al and 1 Zr": 1}, "bonds_to_the_slab_Å": {"C–Zr": "2.68 to 2.69", "H–Zr": "2.25 to 2.32", "O–Al": "1.75 to 2.05", "O–Zr": "2.16 to 2.64"}, "to_the_nearest_other_copy_Å": "2.48 to 2.89", "mean_bader_charge_e": -0.91, "work_function_eV": 2.41, "largest_move_of_a_slab_atom_Å": 1.69, "the_last_copy_is_bonded": "O to 2 Al", "the_last_copy's_wavenumbers_cm-1": "196 223 284 324 350 619 993 1180 1210 1447 1456 1475 2967 3035 3089", "structure_Å": "C 1.91 4.23 2.50; O 2.75 4.22 1.34; C 5.96 2.00 1.08; O 7.11 1.20 0.83; C 0.70 11.74 4.34; O 0.30 12.12 3.08; C 5.19 3.60 4.17; O 4.79 3.90 2.88; C 11.60 2.44 3.59; O 11.57 2.32 2.15; C 0.92 10.25 1.17; O 1.01 11.51 0.56; C 3.35 9.23 2.72; O 3.41 8.98 1.31; C 9.90 0.29 1.72; O 10.98 0.09 0.79; C 7.59 11.67 3.77; O 7.37 11.09 2.52; C 3.75 6.49 3.75; O 3.73 6.46 2.31; C 7.06 5.44 2.31; O 6.14 5.66 1.21; C 10.20 9.89 2.79; O 9.94 9.60 1.39; C 6.35 8.47 2.12; O 7.17 8.31 0.93; C 8.58 2.87 2.81; O 8.96 3.19 1.46; C 0.49 7.63 2.71; O 1.05 7.16 1.47; C 10.88 5.29 2.44; O 11.27 4.97 1.08; C 8.99 7.28 4.12; O 9.02 7.55 2.77; C 4.78 11.70 3.05; O 4.87 11.40 1.64; C 2.92 1.36 2.13; O 1.90 1.81 1.23"}}, {"copies": 24, "per_nm²": 16.3, "mean_of_all_copies_eV": {"rev-vdW-DF2": 0.98, "r²SCAN+rVV10": 0.99, "optB88-vdW": 0.83, "RPBE": 2.13}, "in_rev-vdW-DF2": {"copies_by_their_bonds": {"O to 1 Al": 12, "O to 2 Al and 1 Zr": 6, "O to 3 Al": 6}, "bonds_to_the_slab_Å": {"O–Al": "1.78 to 2.38", "O–Zr": "2.48 to 2.52"}, "to_the_nearest_other_copy_Å": "2.40 to 2.60", "mean_bader_charge_e": -0.91, "work_function_eV": 3.35, "largest_move_of_a_slab_atom_Å": 0.91, "the_last_copy_is_bonded": "O to 1 Al", "the_last_copy's_wavenumbers_cm-1": "258 288 359 376 431 458 1131 1139 1163 1445 1462 1478 2860 2946 2966", "structure_Å": "C 3.32 11.10 3.46; O 3.47 10.58 2.18; C 6.04 10.37 1.61; O 5.38 10.69 0.34; C 7.50 3.02 3.46; O 7.65 2.49 2.18; C 4.89 2.97 2.16; O 4.51 3.35 0.78; C 8.45 0.14 1.43; O 7.67 0.55 0.30; C 7.97 9.91 3.46; O 8.46 9.62 2.20; C 2.89 0.92 1.50; O 2.33 1.64 0.39; C 2.60 3.23 3.84; O 2.43 3.54 2.50; C 10.22 2.29 1.61; O 9.56 2.61 0.34; C 10.54 11.31 3.84; O 10.38 11.62 2.50; C 6.86 4.96 1.50; O 6.31 5.69 0.39; C 4.27 8.23 1.43; O 3.49 8.64 0.30; C 6.57 7.27 3.84; O 6.41 7.58 2.50; C 0.71 11.05 2.16; O 0.33 11.43 0.78; C 1.82 8.55 3.47; O 1.50 8.60 2.12; C 9.98 4.51 3.47; O 9.66 4.56 2.12; C 4.00 5.87 3.46; O 4.49 5.58 2.20; C 0.03 1.82 3.46; O 0.52 1.54 2.20; C 10.83 9.01 1.50; O 10.28 9.73 0.39; C 8.87 7.01 2.15; O 8.48 7.39 0.78; C 0.29 4.18 1.43; O -0.49 4.60 0.30; C 2.06 6.33 1.61; O 1.41 6.65 0.34; C 11.47 7.06 3.46; O 11.62 6.54 2.18; C 6.00 0.47 3.47; O 5.68 0.52 2.12"}}], "denser_layers": "The search stopped once further copies bound over 3.5 eV more weakly than a lone one on PET-MAD. ", "lower_structures": ["In rev-vdW-DF2, with 18 in the cell, a start in which one of the slab's atoms left its site ended 0.36 eV a cell lower, so that layer is at best metastable.", "In rev-vdW-DF2, with 24 in the cell, a start in which one of the slab's atoms left its site ended 21.80 eV a cell lower, so that layer is at best metastable."], "whether_the_methods_agree_on_further_copies": {"margin_eV": 0.05, "on_each_member's_sign": {"agree": 0, "disagree": 3, "too_close_to_tell": 1}, "on_each_pair's_order": {"agree": 6, "disagree": 0}}, "doubts": ["Some of these results are doubtful; see the notes after them."], "notes_on_the_results": {"doubts": ["With 12, 16, 17, 18, 19, 24 in the cell, atoms of the slab move by up to 1.7 Å, which the listed structures don't show. So those energies include a lifting of atoms or a rebuilding of the face, which wasn't searched for itself. They can lie several eV a cell above the lowest, so no further copy's energy is listed between such a row and the next."]}, "run_times": ["a search for a fragment's layers with the learned potential PET-MAD (204 atoms): 9,773 s on 16 vCPUs (AMD EPYC).", "anneals by molecular dynamics, and relaxations with a learned potential, and not DFT, 10 runs (89 to 204 atoms): 30 to 100 s each on one shared H100.", "relaxations with a learned potential, and not DFT, 10 runs (89 to 204 atoms): 1 to 8 s each on one shared H100.", "rev-vdW-DF2 relaxation of a slab in our DFT code, 40 runs (84 to 204 atoms): 34 to 1,289 s each on 16 vCPUs (AMD EPYC, Intel Xeon).", "rev-vdW-DF2 single point on a slab in our DFT code, with a search for lower electronic states, 11 runs (84 to 179 atoms): 20 to 902 s each on 16 vCPUs (AMD EPYC, Intel Xeon).", "r²SCAN+rVV10 single point on a slab in our DFT code, with a search for lower electronic states, 10 runs (84 to 179 atoms): 112 to 424 s each on 16 vCPUs (AMD EPYC, Intel Xeon).", "optB88-vdW single point on a slab in our DFT code, with a search for lower electronic states, 10 runs (84 to 179 atoms): 57 to 187 s each on 16 vCPUs (AMD EPYC, Intel Xeon).", "RPBE single point on a slab in our DFT code, with a search for lower electronic states, 10 runs (84 to 179 atoms): 30 to 87 s each on 16 vCPUs (AMD EPYC, Intel Xeon).", "rev-vdW-DF2 force constants of an adsorbate by finite differences in our DFT code, 10 runs (89 to 204 atoms): 382 to 1,101 s each on 16 vCPUs (AMD EPYC, Intel Xeon).", "rev-vdW-DF2 single point on a slab in our DFT code, with a search for lower electronic states (204 atoms): 366 s on 32 vCPUs (Intel Xeon).", "r²SCAN+rVV10 single point on a slab in our DFT code, with a search for lower electronic states (204 atoms): 223 s on 32 vCPUs (Intel Xeon).", "optB88-vdW single point on a slab in our DFT code, with a search for lower electronic states (204 atoms): 55 s on 32 vCPUs (AMD EPYC).", "RPBE single point on a slab in our DFT code, with a search for lower electronic states (204 atoms): 41 s on 32 vCPUs (AMD EPYC)."]}